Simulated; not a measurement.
{"formula": "Er4Sb3", "space_group": "I-43d", "property": "Bader charges", "method": {"name": "r²SCAN+rVV10, with Bader's analysis of the density", "program": "our DFT code", "known_error": "In our tests on ten compounds of lanthanides with 4f in the core, our DFT code's charge on the lanthanide was 0.03 to 0.08 e higher than VASP's, and no other element's differed by more."}, "notes": ["A Bader charge is not an oxidation state: in a salt it's usually smaller, and in an alloy it also counts how the atoms share the space.", "Our own script averages the atoms' charges, and gives any maximum of the density on a bond between two like atoms of a non-metal or metalloid to those atoms.", "Electrons between the atoms, as in an electride, count as an atom's unless the density has a maximum there.", "The values leave out spin–orbit coupling.", "The remaining notes are on the crystal's structure and ground state.", "Er is calculated as trivalent, with its 4f electrons held in the core, so their moment and levels are left out. Its PAW file is pslibrary's, regenerated with an added f projector that was set by agreement with VASP.", "The ground state's values with spin–orbit coupling are our DFT code's without it, plus the changes that VASP finds in r²SCAN, since our DFT code can't add it with our PAW files that hold 4f electrons in the core."], "values": {"mean_charges_e": {"Er": 1.4, "Sb": -1.87}, "mean_basin_volumes_Å3": {"Er": 18.1, "Sb": 37.3}}, "structure": {"cell": {"a": 9.031}, "sites": [["Er", "16c", 0.0727, 0.0727, 0.0727], ["Sb", "12a", 0.375, 0, 0.25]], "relaxed_in": "r²SCAN+rVV10", "starting_structure": "a calculated one from the Materials Project"}, "ground_state": {"method": "r²SCAN+rVV10", "program": "our DFT code", "energy_above_hull_meV_per_atom": 44, "magnetic_order_without_4f_moments": "none"}, "run_times": {"this_property": ["Our DFT code, r²SCAN+rVV10 single point with Bader charges (14 atoms, 7×7×7 k-mesh): 46 s on 4 vCPUs (AMD EPYC)."]}}